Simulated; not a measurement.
{"formula": "ZnO", "space_group": "P6_3mc", "property": "an insulator's gap by self-consistent GW, with excitons in the screening", "method": {"name": "QSGW with the vertex, starting from the crystal as relaxed in r²SCAN", "program": "VASP 6.6.1; our DFT code", "as_run": ["QSGW with the vertex, by VASP on top of our DFT code's G₀W₀, on the structure that r²SCAN relaxed in our DFT code, without spin–orbit coupling or phonons. Starting from HSE06, the levels and orbitals are iterated in both G and the screening, first plainly and then with the attraction between electrons and holes in the screening."], "by_quantity": ["band gap, least direct gap: QSGW with the vertex"], "in_general": "Quasiparticle self-consistent GW, with a vertex that adds the attraction between electrons and holes to its screening, and so removes most of plain QSGW's excess. A like method missed measured gaps by 0.3 eV on average over 101 crystals (Großmann and colleagues, 2025). Spin–orbit coupling and phonons, which both narrow gaps, are left out. Our DFT code calculates the first step and VASP the further cycles. Our own scripts extrapolate the first step in plane waves and k-points, add the cycles' change, corrected for their coarse mesh, and interpolate onto denser bands.", "caveats": ["The vertex's step is from 64 k-points, with 18 filled bands and 8 empty ones. The numerical error is about ±0.32 eV, its largest part from the vertex's bands and cycles."]}, "notes": ["QSGW with the vertex, by VASP on top of our DFT code's G₀W₀, on the structure that r²SCAN relaxed in our DFT code, without spin–orbit coupling or phonons. Starting from HSE06, the levels and orbitals are iterated in both G and the screening, first plainly and then with the attraction between electrons and holes in the screening.", "The attraction between electrons and holes makes the electrons screen more strongly, and that is what narrows the gap."], "structure": {"cell": {"a": 3.236, "c": 5.21}, "sites": [["Zn", "2b", "1/3", "2/3", 0], ["O", "2b", "1/3", "2/3", 0.3798]], "relaxed_in": "r²SCAN", "starting_structure": "a measured one from the Crystallography Open Database"}, "values": {"band_gap_by_QSGW_with_the_vertex_in_eV": 4.03, "least_direct_gap_by_QSGW_with_the_vertex_in_eV": 4.03}, "notes_on_the_results": {"notes": ["Band gap by QSGW with the vertex: 4.03 eV, direct, at Γ.", "Between the two edge states HSE06 gives a gap of 2.53 eV, one step of GW from it gives 3.47, QSGW gives 4.56 and QSGW with the vertex gives 4.03."], "on_the_method": {"uncertainty_of_the_calculation": {"band gap": "0.32 eV"}}}, "run_times": {"this_calculation": ["Our DFT code, G₀W₀@HSE06 quasiparticle energies with their ground state (4 atoms, 196 k-points, 125 bands, 100 eV screening cutoff): 3.2 min on 4 vCPUs (Intel Xeon).", "Our DFT code, G₀W₀@HSE06 quasiparticle energies with their ground state (4 atoms, 384 k-points, 125 bands, 100 eV screening cutoff): 2.3 min on 16 vCPUs (Intel Xeon).", "Our DFT code, G₀W₀@r²SCAN quasiparticle energies with their ground state, 3 runs (4 atoms, 18 k-points): from 4 s (125 bands, 100 eV screening cutoff) to 13 min (884 bands, 400 eV screening cutoff) on 4 vCPUs (Intel Xeon), summing to 14 min.", "Our DFT code, G₀W₀@r²SCAN quasiparticle energies with their ground state (4 atoms, 18 k-points, 1,602 bands, 600 eV screening cutoff): 6.8 min on 16 vCPUs (Intel Xeon).", "Our DFT code, r²SCAN single point with band energies, 2 runs (4 atoms, 245 k-points): 3 s (bands at 15 k-points) and 5 s (bands at 61 k-points) on 4 vCPUs (Intel Xeon)."]}}